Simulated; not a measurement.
{"formula": "CaSi2O5", "space_group": "C2/c", "property": "the elastic constants, and the bulk, shear and Young's moduli, in a hybrid", "method": {"name": "small strains in a hybrid, starting from the crystal as relaxed in HSEsol", "program": "dft", "run_in": "HSEsol", "as_run": ["The DFT code strained the relaxed crystal in HSEsol. Its stresses are corrected for a coarse k-mesh by runs of r²SCAN."], "by_quantity": ["bulk modulus: HSEsol, Hill's mean"], "in_general": "The crystal is strained slightly along each independent direction, in the hybrid that relaxed it and its own magnetic order. Each cell's atoms are relaxed on a coarse k-mesh, and r²SCAN's change of stress on a fine one corrects for that, except in a magnetic or correlated insulator, or where a strain nearly closes r²SCAN's gap. The moduli are Hill's means at 0 K. The DFT code relaxes the crystal and each strained cell's atoms, and gives the stresses. Our own scripts combine them and fit the constants."}, "notes": ["The DFT code strained the relaxed crystal in HSEsol. Its stresses are corrected for a coarse k-mesh by runs of r²SCAN."], "caution": "Some of these results are doubtful; see the notes after them.", "values": {"bulk_modulus_in_GPa": 186, "shear_modulus_in_GPa": 81, "Young's_modulus_in_GPa": 212}, "structure": {"cell": {"a": 6.311, "b": 8.333, "c": 6.531, "beta": 113.46}, "sites": [["Ca", "4e", 0, 0.3283, 0.25], ["Si", "4a", 0, 0, 0], ["Si", "4e", 0, 0.6859, 0.25], ["O", "4e", 0, 0.0594, 0.25], ["O", "8f", 0.0959, 0.2003, 0.6034], ["O", "8f", 0.1982, 0.4336, 0.9129]], "relaxed_in": "HSEsol", "starting_structure": "a guess that was made from an entry of the Crystallography Open Database, and that a learned potential may have relaxed"}, "notes_on_the_results": {"notes": ["Elastic constants in GPa (atoms relaxed under strains of about 1%, x along a and y in the plane of a and b): C₁₁ = 283, C₁₂ = 95.7, C₁₃ = 98.9, C₂₂ = 431, C₂₃ = 124, C₃₃ = 389, C₄₄ = 33.1, C₅₅ = 120, C₆₆ = 100, C₁₅ = 57.7, C₂₅ = 11.0, C₃₅ = −7.7, C₄₆ = 32.5.", "A polycrystal, by Hill's mean: bulk modulus 186 GPa, shear modulus 80.8 GPa, Young's modulus 212 GPa, Poisson's ratio 0.31. The crystal is so anisotropic that the mean is only a rough guide, since Reuss's and Voigt's bounds put the shear modulus between 58.7 and 103 GPa.", "Held at HSEsol's lattice and not its own, and with its atoms relaxed, r²SCAN gives a bulk modulus of 195 GPa and a shear modulus of 56.7 GPa."]}, "run_times": {"this_calculation": ["r²SCAN relaxation in a fixed cell for the elastic constants, 9 runs (16 atoms, 120 k-points): from 6 s (4 steps) to 19 s (5 steps) on 16 vCPUs, summing to 1.8 min.", "HSEsol relaxation in a fixed cell for the elastic constants, 8 runs (16 atoms, 3×3×3 k-mesh): from 35 s (3 steps) to 3.4 min (4 steps) on 16 vCPUs, summing to 11 min.", "r²SCAN single point for the elastic constants, 16 runs (16 atoms): from 6 s (3×3×3 k-mesh) to 21 s (120 k-points) on 4 vCPUs (AMD EPYC), summing to 3.2 min.", "Together these used 3.7 vCPU-hours."]}}